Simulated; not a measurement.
{"series": "Wet etching by water, with 3 further water molecules: Ge–H, with OH or SiH₃ on the centre", "what_changes": "the number of SiH₃ groups on the centre", "about": "These values are gathered from the members' own records, and the series may have further members that aren't given here. A pair of members is compared in the methods that have both. The methods disagree on it if two put it in opposite orders, each by more than any stated margin, and it's otherwise too close to tell if one is within that margin. Signs are counted likewise. A percentage is null where the mean size is within the margin. Agreement between methods doesn't show that they're right.", "quantities": [{"quantity": "the free-energy barrier at 25 °C, in kJ/mol, as the largest rise from the separate reactants, their complex or an intermediate", "methods_and_checks": ["Each cluster is a free molecule, whose name gives the bond that breaks after a dash, or as atoms 1 and 2 of its SMILES, and one step's rate isn't a film's etch rate. The functionals' values are def2-TZVPD single points by PySCF 2.15.1, in SMD water unless another continuum is named, on B3LYP-D4's structures, which a learned potential proposed, and with B3LYP-D4's vibrations. Any CCSD(T) is Psi4 1.11's DLPNO, with MP2's correction to the basis limit and ωB97M-V's solvation. The separate reactants are the cluster alone, and the etchant with its waters, each at 1 mol/L but for water, which is pure. Every method's barrier is along the path whose top is the lowest found by ωB97M-V, though it may start from a minimum beside that path, and every method's highest free energy is on that same path, which needn't be the lowest by the other methods. These calculations missed their check against measurements. ωB97M-V's barriers are 13 kJ/mol (17%) off on average for molecules in water, and order 49 of 53 clearly different pairs rightly, but its differences are about as far off as the measured ones are large. Against films' etch rates it's 27 kJ/mol (30%) off for Si, Ge and their compounds, and 44 (54%) too low for metals' oxides. It orders only 24 of 35 clear pairs of films rightly, and wrongly makes nitride faster than silica in dilute HF, and Ge slower than Si in H₂O₂."], "members": [{"member": "Ge(OH)₃–H", "note": "Associative.", "ωB97M-V": 145.4, "PBE0-D3(BJ)": 133.6, "r²SCAN-D4": 116.0, "LC-ωPBE-D3(BJ)": 148.1, "CCSD(T)": 160.9, "ωB97M-V in C-PCM": 143.6}, {"member": "Ge(SiH₃)(OH)₂–H", "note": "Associative.", "ωB97M-V": 141.9, "PBE0-D3(BJ)": 127.4, "r²SCAN-D4": 110.6, "LC-ωPBE-D3(BJ)": 145.3, "ωB97M-V in C-PCM": 141.1}, {"member": "Ge(SiH₃)₂(OH)–H", "note": "Direct.", "ωB97M-V": 165.7, "PBE0-D3(BJ)": 151.3, "r²SCAN-D4": 138.5, "LC-ωPBE-D3(BJ)": 165.8, "ωB97M-V in C-PCM": 166.6}, {"member": "Ge(SiH₃)₃–H", "note": "Direct.", "ωB97M-V": 196.5, "PBE0-D3(BJ)": 187.9, "r²SCAN-D4": 181.5, "LC-ωPBE-D3(BJ)": 199.3, "CCSD(T)": 216.3, "ωB97M-V in C-PCM": 219.5}], "agreement": {"margin": 4.0, "all methods": {"on_each_member's_sign": {"agree": 4, "disagree": 0}, "on_each_pair's_order": {"agree": 5, "disagree": 0, "too_close_to_tell": 1}}, "PBE0-D3(BJ) against ωB97M-V": {"on_each_member's_sign": {"agree": 4, "disagree": 0}, "on_each_pair's_order": {"agree": 5, "disagree": 0, "too_close_to_tell": 1}, "mean_difference": -12.3, "mean_absolute_difference_as_percent_of_the_mean_size": 7.6, "mean_absolute_difference_in_changes_between_members_as_percent_of_their_mean_size": 11.0}, "r²SCAN-D4 against ωB97M-V": {"on_each_member's_sign": {"agree": 4, "disagree": 0}, "on_each_pair's_order": {"agree": 5, "disagree": 0, "too_close_to_tell": 1}, "mean_difference": -25.7, "mean_absolute_difference_as_percent_of_the_mean_size": 15.8, "mean_absolute_difference_in_changes_between_members_as_percent_of_their_mean_size": 27.8}, "LC-ωPBE-D3(BJ) against ωB97M-V": {"on_each_member's_sign": {"agree": 4, "disagree": 0}, "on_each_pair's_order": {"agree": 5, "disagree": 0, "too_close_to_tell": 1}, "mean_difference": 2.25, "mean_absolute_difference_as_percent_of_the_mean_size": 1.4, "mean_absolute_difference_in_changes_between_members_as_percent_of_their_mean_size": 5.4}, "ωB97M-V in C-PCM against ωB97M-V": {"on_each_member's_sign": {"agree": 4, "disagree": 0}, "on_each_pair's_order": {"agree": 5, "disagree": 0, "too_close_to_tell": 1}, "mean_difference": 5.32, "mean_absolute_difference_as_percent_of_the_mean_size": 4.1, "mean_absolute_difference_in_changes_between_members_as_percent_of_their_mean_size": 41.3}, "CCSD(T) against ωB97M-V": {"on_each_member's_sign": {"agree": 2, "disagree": 0}, "on_each_pair's_order": {"agree": 1, "disagree": 0}, "mean_difference": 17.7, "mean_absolute_difference_as_percent_of_the_mean_size": 10.3, "mean_absolute_difference_in_changes_between_members_as_percent_of_their_mean_size": 8.4}}}, {"quantity": "the path's highest free energy above the separate reactants at 25 °C, in kJ/mol", "methods_and_checks": ["Each cluster is a free molecule, whose name gives the bond that breaks after a dash, or as atoms 1 and 2 of its SMILES, and one step's rate isn't a film's etch rate. The functionals' values are def2-TZVPD single points by PySCF 2.15.1, in SMD water unless another continuum is named, on B3LYP-D4's structures, which a learned potential proposed, and with B3LYP-D4's vibrations. Any CCSD(T) is Psi4 1.11's DLPNO, with MP2's correction to the basis limit and ωB97M-V's solvation. The separate reactants are the cluster alone, and the etchant with its waters, each at 1 mol/L but for water, which is pure. Every method's barrier is along the path whose top is the lowest found by ωB97M-V, though it may start from a minimum beside that path, and every method's highest free energy is on that same path, which needn't be the lowest by the other methods. These calculations missed their check against measurements. ωB97M-V's barriers are 13 kJ/mol (17%) off on average for molecules in water, and order 49 of 53 clearly different pairs rightly, but its differences are about as far off as the measured ones are large. Against films' etch rates it's 27 kJ/mol (30%) off for Si, Ge and their compounds, and 44 (54%) too low for metals' oxides. It orders only 24 of 35 clear pairs of films rightly, and wrongly makes nitride faster than silica in dilute HF, and Ge slower than Si in H₂O₂."], "members": [{"member": "Ge(OH)₃–H", "ωB97M-V": 145.4, "PBE0-D3(BJ)": 133.6, "r²SCAN-D4": 116.0, "LC-ωPBE-D3(BJ)": 148.1, "CCSD(T)": 160.9, "ωB97M-V in C-PCM": 143.6}, {"member": "Ge(SiH₃)(OH)₂–H", "ωB97M-V": 141.9, "PBE0-D3(BJ)": 127.4, "r²SCAN-D4": 110.6, "LC-ωPBE-D3(BJ)": 145.3, "ωB97M-V in C-PCM": 141.1}, {"member": "Ge(SiH₃)₂(OH)–H", "ωB97M-V": 165.7, "PBE0-D3(BJ)": 151.3, "r²SCAN-D4": 138.5, "LC-ωPBE-D3(BJ)": 165.8, "ωB97M-V in C-PCM": 166.6}, {"member": "Ge(SiH₃)₃–H", "ωB97M-V": 196.5, "PBE0-D3(BJ)": 187.9, "r²SCAN-D4": 181.5, "LC-ωPBE-D3(BJ)": 199.3, "CCSD(T)": 216.3, "ωB97M-V in C-PCM": 219.5}], "agreement": {"margin": 4.0, "all methods": {"on_each_member's_sign": {"agree": 4, "disagree": 0}, "on_each_pair's_order": {"agree": 5, "disagree": 0, "too_close_to_tell": 1}}, "PBE0-D3(BJ) against ωB97M-V": {"on_each_member's_sign": {"agree": 4, "disagree": 0}, "on_each_pair's_order": {"agree": 5, "disagree": 0, "too_close_to_tell": 1}, "mean_difference": -12.3, "mean_absolute_difference_as_percent_of_the_mean_size": 7.6, "mean_absolute_difference_in_changes_between_members_as_percent_of_their_mean_size": 11.0}, "r²SCAN-D4 against ωB97M-V": {"on_each_member's_sign": {"agree": 4, "disagree": 0}, "on_each_pair's_order": {"agree": 5, "disagree": 0, "too_close_to_tell": 1}, "mean_difference": -25.7, "mean_absolute_difference_as_percent_of_the_mean_size": 15.8, "mean_absolute_difference_in_changes_between_members_as_percent_of_their_mean_size": 27.8}, "LC-ωPBE-D3(BJ) against ωB97M-V": {"on_each_member's_sign": {"agree": 4, "disagree": 0}, "on_each_pair's_order": {"agree": 5, "disagree": 0, "too_close_to_tell": 1}, "mean_difference": 2.25, "mean_absolute_difference_as_percent_of_the_mean_size": 1.4, "mean_absolute_difference_in_changes_between_members_as_percent_of_their_mean_size": 5.4}, "ωB97M-V in C-PCM against ωB97M-V": {"on_each_member's_sign": {"agree": 4, "disagree": 0}, "on_each_pair's_order": {"agree": 5, "disagree": 0, "too_close_to_tell": 1}, "mean_difference": 5.32, "mean_absolute_difference_as_percent_of_the_mean_size": 4.1, "mean_absolute_difference_in_changes_between_members_as_percent_of_their_mean_size": 41.3}, "CCSD(T) against ωB97M-V": {"on_each_member's_sign": {"agree": 2, "disagree": 0}, "on_each_pair's_order": {"agree": 1, "disagree": 0}, "mean_difference": 17.7, "mean_absolute_difference_as_percent_of_the_mean_size": 10.3, "mean_absolute_difference_in_changes_between_members_as_percent_of_their_mean_size": 8.4}}}, {"quantity": "the free energy of the whole reaction with the neutral reagent, between separate molecules with no explicit water at 25 °C, in kJ/mol", "methods_and_checks": ["Each cluster is a free molecule, whose name gives the bond that breaks after a dash, or as atoms 1 and 2 of its SMILES, and one step's rate isn't a film's etch rate. The functionals' values are def2-TZVPD single points by PySCF 2.15.1, in SMD water unless another continuum is named, on B3LYP-D4's structures, which a learned potential proposed, and with B3LYP-D4's vibrations. Any CCSD(T) is Psi4 1.11's DLPNO, with MP2's correction to the basis limit and ωB97M-V's solvation. The separate reactants are the cluster alone, and the etchant with its waters, each at 1 mol/L but for water, which is pure.", "Against eight measured equilibria, ωB97M-V's net reactions are 28 kJ/mol (109%) too favourable for the four in which HF replaces a borate's OH, and 6 (47%) off on average for the rest."], "members": [{"member": "Ge(OH)₃–H", "ωB97M-V": -14.8, "PBE0-D3(BJ)": -10.3, "r²SCAN-D4": -22.5, "LC-ωPBE-D3(BJ)": -12.5, "CCSD(T)": -14.0, "ωB97M-V in C-PCM": -23.0}, {"member": "Ge(SiH₃)(OH)₂–H", "ωB97M-V": -24.1, "PBE0-D3(BJ)": -19.6, "r²SCAN-D4": -32.7, "LC-ωPBE-D3(BJ)": -20.0, "CCSD(T)": -22.8, "ωB97M-V in C-PCM": -29.4}, {"member": "Ge(SiH₃)₂(OH)–H", "ωB97M-V": -15.3, "PBE0-D3(BJ)": -8.3, "r²SCAN-D4": -20.0, "LC-ωPBE-D3(BJ)": -10.8, "CCSD(T)": -12.3, "ωB97M-V in C-PCM": -20.6}, {"member": "Ge(SiH₃)₃–H", "ωB97M-V": 17.2, "PBE0-D3(BJ)": 22.4, "r²SCAN-D4": 12.1, "LC-ωPBE-D3(BJ)": 21.8, "CCSD(T)": 21.6, "ωB97M-V in C-PCM": 13.3}], "agreement": {"margin": 4.0, "all methods": {"on_each_member's_sign": {"agree": 4, "disagree": 0}, "on_each_pair's_order": {"agree": 5, "disagree": 0, "too_close_to_tell": 1}}, "PBE0-D3(BJ) against ωB97M-V": {"on_each_member's_sign": {"agree": 4, "disagree": 0}, "on_each_pair's_order": {"agree": 5, "disagree": 0, "too_close_to_tell": 1}, "mean_difference": 5.3, "mean_absolute_difference_as_percent_of_the_mean_size": 29.7, "mean_absolute_difference_in_changes_between_members_as_percent_of_their_mean_size": 6.6}, "r²SCAN-D4 against ωB97M-V": {"on_each_member's_sign": {"agree": 4, "disagree": 0}, "on_each_pair's_order": {"agree": 5, "disagree": 0, "too_close_to_tell": 1}, "mean_difference": -6.53, "mean_absolute_difference_as_percent_of_the_mean_size": 36.6, "mean_absolute_difference_in_changes_between_members_as_percent_of_their_mean_size": 11.5}, "LC-ωPBE-D3(BJ) against ωB97M-V": {"on_each_member's_sign": {"agree": 4, "disagree": 0}, "on_each_pair's_order": {"agree": 5, "disagree": 0, "too_close_to_tell": 1}, "mean_difference": 3.88, "mean_absolute_difference_as_percent_of_the_mean_size": 21.7, "mean_absolute_difference_in_changes_between_members_as_percent_of_their_mean_size": 5.9}, "CCSD(T) against ωB97M-V": {"on_each_member's_sign": {"agree": 4, "disagree": 0}, "on_each_pair's_order": {"agree": 5, "disagree": 0, "too_close_to_tell": 1}, "mean_difference": 2.38, "mean_absolute_difference_as_percent_of_the_mean_size": 13.3, "mean_absolute_difference_in_changes_between_members_as_percent_of_their_mean_size": 10.0}, "ωB97M-V in C-PCM against ωB97M-V": {"on_each_member's_sign": {"agree": 4, "disagree": 0}, "on_each_pair's_order": {"agree": 5, "disagree": 0, "too_close_to_tell": 1}, "mean_difference": -5.67, "mean_absolute_difference_as_percent_of_the_mean_size": 31.8, "mean_absolute_difference_in_changes_between_members_as_percent_of_their_mean_size": 10.4}}}]}